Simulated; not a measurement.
{"formula": "Ca3Cr2Si3O12", "space_group": "Ia-3d", "property": "the elastic constants, and the bulk, shear and Young's moduli", "method": {"name": "small strains, starting from the crystal as relaxed in optB88-vdW", "program": "VASP 6.6.1", "run_in": "optB88-vdW", "as_run": ["VASP strained the relaxed crystal, in optB88-vdW."], "in_general": "The cell is strained slightly along each independent direction, its atoms are relaxed, and the elastic constants are read from the stresses, in the ground state's own method and magnetic order. The moduli are Hill's means for a dense polycrystal at 0 K. They say how a perfect crystal gives at first, and nothing of when it yields or breaks. Our DFT code, VASP or ABINIT gives the forces and stresses, and our own scripts fit the constants to them. Outside our DFT code they also relax the atoms, and they correct VASP's stress for its cutoff."}, "notes": ["VASP strained the relaxed crystal, in optB88-vdW."], "values": {"bulk_modulus_in_GPa": 153, "shear_modulus_in_GPa": 89, "Young's_modulus_in_GPa": 224}, "structure": {"cell": {"a": 12.049}, "sites": [["Ca", "24c", 0.125, 0, 0.25], ["Cr", "16a", 0, 0, 0], ["Si", "24d", 0.375, 0, 0.25], ["O", "96h", 0.0388, 0.0484, 0.6543]], "relaxed_in": "optB88-vdW", "starting_structure": "a measured one from the Crystallography Open Database"}, "notes_on_the_results": {"notes": ["Elastic constants in GPa (atoms relaxed under strains of about 1%): C₁₁ = 292, C₁₂ = 83.8, C₄₄ = 80.1.", "A polycrystal, by Hill's mean: bulk modulus 153 GPa, shear modulus 89.0 GPa, Young's modulus 224 GPa, Poisson's ratio 0.26."]}, "run_times": {"this_calculation": ["The learned potential PET-OMat, finite-difference Hessian to precondition DFT's relaxation, 3 runs (80 atoms): 17 to 31 s each on 4 vCPUs (AMD EPYC), summing to 78 s.", "VASP, optB88-vdW relaxation in a fixed cell for the elastic constants, 3 runs (80 atoms, 3×3×3 k-mesh, spin-polarised): from 21 min (2 steps) to 63 min (3 steps) on 32 vCPUs, summing to 2.4 h.", "Together these used 77 vCPU-hours."]}}